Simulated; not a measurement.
{"formula": "Ni3Cu2Zn2", "space_group": "C2/m", "property": "relaxed structure and formation energy", "method": {"name": "r²SCAN", "program": "dft", "known_error": "On alloys and other crystals with few anions or none in our tests, it missed measured formation enthalpies by 0.05 eV per atom and volumes by 1.5% on average. Its competing phases and elements may have used any of our builds. Put on one zero, their energies agreed within 0.13 meV per atom in nine of ten, but about one magnetic run in fifty ended in another state."}, "notes": ["A learned potential took the relaxation's first steps, and DFT finished it. No distortion of lower symmetry was looked for, except any that an order of spins or orbitals brings, so the crystal may be unstable against one.", "The hull is built from a list of measured and predicted phases of these elements, in the same method. Most of those were relaxed by a learned potential and then loosely by DFT, which in a few left the potential's cell as it was.", "In our tests the cohesive energies of 22 transition metals missed by 0.4 eV per atom on average, and a compound carries its elements' errors in proportion.", "The states at the Fermi level are averaged over about 0.1 eV.", "A label such as Ni1 counts that element's sites, in the structure's order.", "The formation energy is relative to ferromagnetic fcc Ni, fcc Cu and hcp Zn.", "Our list of phases has no other structure of this formula, so none was compared."], "values": {"formation_energy_eV_per_atom": -0.074, "energy_above_hull_meV_per_atom": 71, "cohesive_energy_eV_per_atom": 3.6, "band_gap_eV": 0.0, "states_at_fermi_level_per_eV_per_atom": 0.62, "unenhanced_sommerfeld_coefficient_mJ_per_K2_per_mol_of_atoms": 1.46, "density_g_per_cm3": 9.02, "volume_Å3_per_atom": 11.41, "magnetic_order": "none", "dimensions_of_bonding": 3, "is_polar": false, "nearest_neighbours_Å": {"Ni–Zn": 2.47, "Ni–Cu": 2.48}, "neighbours": {"Ni1": "4 Zn at 2.49 Å, 6 Ni (4 at 2.49 and 2 at 2.55 Å) and 2 Cu at 2.54 Å [cuboctahedron]", "Ni2": "3 Zn (1 at 2.47 and 2 at 2.48 Å), 3 Cu (2 at 2.48 and 1 at 2.58 Å) and 6 Ni (2 at 2.49, 2 at 2.54 and 2 at 2.55 Å) [cuboctahedron]", "Cu": "4 Ni (2 at 2.48, 1 at 2.54 and 1 at 2.58 Å), 4 Cu (2 at 2.51 and 2 at 2.55 Å) and 4 Zn (2 at 2.56 and 2 at 2.57 Å) [cuboctahedron]", "Zn": "5 Ni (1 at 2.47, 2 at 2.48 and 2 at 2.49 Å), 3 Zn (2 at 2.55 and 1 at 2.72 Å) and 4 Cu (2 at 2.56 and 2 at 2.57 Å) [cuboctahedron]"}, "lowest_mixture_of_other_formulas": [{"formula": "NiZn", "space_group": "P4/mmm", "share_of_atoms": 0.571, "formation_energy_eV_per_atom": -0.254, "structure_is_from": "the Materials Project"}, {"formula": "Cu", "share_of_atoms": 0.286}, {"formula": "Ni", "share_of_atoms": 0.143}], "energy_above_that_mixture_meV_per_atom": 71}, "structure": {"cell": {"a": 10.796, "b": 2.553, "c": 6.197, "beta": 110.72}, "sites": [["Ni", "2a", 0, 0, 0], ["Ni", "4i", 0.288, 0, 0.8573], ["Cu", "4i", 0.1429, 0, 0.425], ["Zn", "4i", 0.4226, 0, 0.2727]], "relaxed_in": "r²SCAN", "before_relaxation": {"source": "a calculated one from the Alexandria database", "space_group": "C2/m", "cell": {"a": 10.941, "b": 2.589, "c": 6.291, "beta": 110.59}, "sites": [["Ni", "2a", 0, 0, 0], ["Ni", "4i", 0.2881, 0, 0.8577], ["Cu", "4i", 0.1431, 0, 0.4247], ["Zn", "4i", 0.4225, 0, 0.2726]]}}, "notes_on_the_results": {"notes": ["No lower state came from starting with parallel or opposed spins."]}, "run_times": {"relaxation_and_ground_state": ["The learned potential PET-OMat, first guess at the structure, which DFT may not use (7 atoms): 13 s on 4 vCPUs (Intel Xeon).", "r²SCAN single point, 11 runs (7 atoms): from 12 s (450 k-points, light settings) to 82 s (450 k-points, spin-polarised, light settings) on 4 vCPUs (Intel Xeon), summing to 7.0 min.", "r²SCAN single point, 4 runs (14 atoms, spin-polarised, light settings): from 10 s (240 k-points) to 42 s (225 k-points) on 16 vCPUs, summing to 1.7 min.", "r²SCAN relaxation (7 atoms, 480 k-points, 6 steps): 10 s on 16 vCPUs (AMD EPYC).", "r²SCAN single point with band energies (7 atoms, 525 k-points, bands at 734 k-points): 14 s on 16 vCPUs (AMD EPYC).", "Together these used 62 vCPU-minutes."]}}